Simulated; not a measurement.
{"formula": "Cs2RbUS4", "space_group": "P2/m", "property": "relaxed structure and formation energy", "method": {"name": "r²SCAN+rVV10", "program": "dft", "known_error": "On compounds of Pa to Cm in our tests, with or without rVV10, it missed over 50 measured formation enthalpies by 0.07 to 0.08 eV per atom and 147 volumes by 2.2% on average. Its competing phases and elements may have used any of our builds. Put on one zero, their energies agreed within 0.13 meV per atom in nine of ten, but about one magnetic run in fifty ended in another state."}, "notes": ["A learned potential took the relaxation's first steps, and DFT finished it. No distortion of lower symmetry was looked for, except any that an order of spins or orbitals brings, so the crystal may be unstable against one.", "The values with spin–orbit coupling rest on a further run, with no atom moved and the spins started along c. All the others leave it out. With Pa to Cm we haven't tested the coupling's effect on the formation energy against measurement, and it can differ much between functionals and between programs.", "The hull is built from a list of measured and predicted phases of these elements, in the same method. Most of those were relaxed by a learned potential and then loosely by DFT, which in a few left the potential's cell as it was.", "In our tests the cohesive energies of Th to Cm missed by up to 1 eV per atom.", "A label such as Cs1 counts that element's sites, in the structure's order.", "The formation energy is relative to bcc Cs, bcc Rb, α-U and orthorhombic S₈.", "Our list of phases has no other structure of this formula, so none was compared.", "A partly filled 5f shell has several states in r²SCAN, and a calculation can end in one that is up to 0.1 eV per atom above the lowest, with another gap and another ranking of the magnetic orders.", "The moments on uranium are the spins alone, without the orbital moment, which opposes the spin and is usually as large or larger. The real moments on uranium, and their order, may be quite different, or they may vanish.", "Uranium has no stable isotope, so this crystal is radioactive.", "Its gap is called direct or indirect in the zone of the magnetic cell, which is twice as large as the crystal's primitive cell and folds its bands. r²SCAN puts the filled 5f levels of uranium too high and the empty ones too low, so the real gap may be much wider than r²SCAN's.", "With spin–orbit coupling a gap in r²SCAN+rVV10 is usually too narrow, so it needn't be nearer the real one than the gap without.", "r²SCAN+rVV10 can choose the wrong magnetic order, or give one to a crystal that really has none."], "structure": {"cell": {"a": 7.917, "b": 4.225, "c": 8.293, "beta": 108.12}, "sites": [["Cs", "1a", 0, 0, 0], ["Cs", "1e", 0.5, 0.5, 0], ["Rb", "1f", 0, 0.5, 0.5], ["U", "1g", 0.5, 0, 0.5], ["S", "2m", 0.3016, 0, 0.6855], ["S", "2n", 0.311, 0.5, 0.3171]], "relaxed_in": "r²SCAN+rVV10", "before_relaxation": {"source": "a calculated one from the Alexandria database", "space_group": "P2/m", "cell": {"a": 8.094, "b": 4.272, "c": 8.404, "beta": 109.36}, "sites": [["Cs", "1a", 0, 0, 0], ["Cs", "1e", 0.5, 0.5, 0], ["Rb", "1f", 0, 0.5, 0.5], ["U", "1g", 0.5, 0, 0.5], ["S", "2m", 0.3064, 0, 0.6816], ["S", "2n", 0.3123, 0.5, 0.317]]}}, "values": {"formation_energy_eV_per_atom": -1.572, "energy_above_hull_meV_per_atom": 33, "cohesive_energy_eV_per_atom": 4.16, "band_gap_eV": 1.14, "gap_is_direct": true, "least_direct_gap_eV": 1.14, "density_g_per_cm3": 4.52, "volume_Å3_per_atom": 32.96, "magnetic_order": "antiferromagnetic", "kind_of_order_is_decided_in_this_method": true, "net_moment_μB_per_formula_unit": 0.0, "formation_energy_with_spin_orbit_eV_per_atom": -1.583, "band_gap_with_spin_orbit_eV": 0.83, "dimensions_of_bonding": 3, "is_polar": false, "nearest_neighbours_Å": {"U–S": 2.52, "Rb–S": 3.2, "Cs–S": 3.34}, "neighbours": {"Cs1": "6 S (4 at 3.66 and 2 at 4.05 Å) [CsS₆ octahedron, uneven bonds, angles 70 to 110°]", "Cs2": "6 S (4 at 3.34 and 2 at 3.41 Å)", "Rb": "6 S (4 at 3.20 and 2 at 3.27 Å)", "U": "6 S (2 at 2.52 and 4 at 2.75 Å) [US₆ octahedron, angles 80 to 100°]", "S1": "1 U at 2.52 Å, 2 Rb at 3.20 Å and 3 Cs (2 at 3.34 and 1 at 4.05 Å)", "S2": "2 U at 2.75 Å (100° apart), 1 Rb at 3.27 Å and 3 Cs (1 at 3.41 and 2 at 3.66 Å)"}, "lowest_mixture_of_other_formulas": [{"formula": "Cs3US4", "space_group": "P2/c", "share_of_atoms": 0.667, "formation_energy_eV_per_atom": -1.606, "structure_is_by_analogy": true}, {"formula": "Rb3US4", "space_group": "P2/c", "share_of_atoms": 0.333, "formation_energy_eV_per_atom": -1.603, "structure_is_from": "Alexandria"}], "energy_above_that_mixture_meV_per_atom": 33}, "notes_on_the_results": {"notes": ["Through its 6 S, U shares edges with 2 U. That count leaves out Cs and Rb."]}, "run_times": {"relaxation_and_ground_state": ["The learned potential PET-OMat, first guess at the structure, which DFT may not use (8 atoms): 11 s on 4 vCPUs (AMD EPYC).", "r²SCAN+rVV10 single point, 8 runs (8 atoms): from 10 s (50 k-points, light settings) to 19 s (36 k-points, spin-polarised) on 4 vCPUs (Intel Xeon), summing to 2.1 min.", "r²SCAN+rVV10 single point, 11 runs (spin-polarised): from 8 s (16 atoms, 25 k-points, light settings) to 23 s (16 atoms, 80 k-points) on 16 vCPUs (Intel Xeon), summing to 2.6 min.", "r²SCAN+rVV10 relaxation (8 atoms, 72 k-points, spin-polarised, 8 steps): 73 s on 16 vCPUs (Intel Xeon).", "r²SCAN+rVV10 single point with band energies, 3 runs (16 atoms, spin-polarised): from 10 s (15 k-points, bands at 13 k-points) to 53 s (80 k-points, bands at 65 k-points) on 16 vCPUs, summing to 1.7 min.", "r²SCAN+rVV10+SOC single point with band energies, 2 runs (16 atoms, 15 k-points): 44 s (with a search for the band edges over many further k-points) and 47 s (bands at 13 k-points) on 16 vCPUs (Intel Xeon).", "Together these used 2.0 vCPU-hours."]}}